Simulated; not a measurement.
{"formula": "Sr2TmNbO6", "space_group": "Imm2", "property": "effective masses", "method": {"name": "r²SCAN without spin–orbit coupling or phonons, as the bare bands' conductivity masses, averaged over each edge's carriers at 300 K", "program": "Our DFT code and BoltzTraP2 26.3.1", "known_error": "We have no test with 4f electrons in the core, and in our tests against HSE06 with spin–orbit coupling, r²SCAN's mean masses were 8% off for the electrons of 12 semiconductors and 13% off for the holes of nine, which were mostly too light."}, "notes": ["A carrier's mass is the harmonic mean over directions.", "The distance to the next band is the least at one k-point, among the states within 0.1 eV of the edge.", "Real 4f levels, which are left out, can lie within the gap, and then take the place of a band edge.", "The remaining notes are on the crystal's structure and ground state.", "Tm is calculated as trivalent, with its 4f electrons held in the core, so their moment and levels are left out. Its PAW file is pslibrary's, regenerated with an added f projector that was set by agreement with VASP.", "Tm's empty 4f level may really lie below the conduction band, and narrow the gap.", "The gap in r²SCAN is usually too narrow, unless a real 4f level lies inside it."], "values": {"electron_mass_mₑ": 0.94, "electron_masses_by_direction_mₑ": {"along b": 0.58, "along a": 1.3, "along c": 1.4}, "electron_density_of_states_mass_mₑ": 1.7, "effective_density_of_conduction_states_at_300_K_per_cm3": 5.6e+19, "conduction_bottom_at": "Γ", "distance_to_the_next_conduction_band_eV": 0.01, "hole_mass_mₑ": 1.8, "hole_masses_by_direction_mₑ": {"along a": 1.2, "along c": 1.4, "along b": 7.5}, "hole_density_of_states_mass_mₑ": 3.4, "effective_density_of_valence_states_at_300_K_per_cm3": 1.6e+20, "valence_top_at": "Γ", "distance_to_the_next_valence_band_eV": 0.0}, "structure": {"cell": {"a": 5.847, "b": 8.267, "c": 5.883}, "sites": [["Sr", "4d", 0, 0.2506, 0], ["Tm", "2a", 0, 0, 0.4759], ["Nb", "2b", 0, 0.5, 0.4731], ["O", "4c", 0.2538, 0, 0.1974], ["O", "4c", 0.2684, 0, 0.7201], ["O", "4d", 0, 0.2611, 0.4546]], "relaxed_in": "r²SCAN", "starting_structure": "a calculated one from the Materials Project"}, "ground_state": {"method": "r²SCAN", "program": "our DFT code", "energy_above_hull_meV_per_atom": 53, "magnetic_order_without_4f_moments": "none"}, "notes_on_the_results": {"notes": ["The remaining notes are on the crystal's structure and ground state.", "The crystal's relaxation began in space group Pnn2 with 20 atoms in the primitive cell, and ended within 0.03 Å of the higher symmetry of space group Imm2.", "The crystal lies 53 meV per atom above another structure of this formula, one built by analogy with a form of Sr₂LuNbO₆, in space group P2_1/c."]}, "run_times": {"this_property": ["Our DFT code, r²SCAN single point with band energies, 2 runs (10 atoms, 4×4×4 k-mesh): 16 s (bands at 64 k-points) and 16 s (bands at 93 k-points) on 4 vCPUs (AMD EPYC).", "Our DFT code, r²SCAN single point with band energies, 4 runs (10 atoms, 4×4×4 k-mesh): from 12 s to 14 s (both of those: bands at 320 k-points) on 16 vCPUs (AMD EPYC), summing to 52 s.", "BoltzTraP2, band interpolation and Boltzmann transport (10 atoms, 9 bands, 671 irreducible k-points): 34 s on 4 vCPUs (AMD EPYC).", "Together these used 18 vCPU-minutes."]}}